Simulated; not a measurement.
{"reaction": "Ta(CH2Ph)Cl4 → TaCl4 + CH2Ph", "what": "Loss of CH2Ph from (benzyl)tetrachlorotantalum as a radical, in the gas", "ligands": {"CH2Ph": "benzyl"}, "about": "Each species is calculated as one uncharged molecule in vacuum, in its lowest form found, whatever its form in a real solid, liquid or vapour. Molecules are chosen to fill series, and some have never been made.", "series": ["Loss of X from TaCl4X as a radical, in the gas"], "method": {"program": "The DFT code, in Gaussian basis sets, with all electrons and scalar relativity (X2C).", "structures": "Shapes, conformers and spins were searched with the learned potential OrbMol-v2. The lowest few of each spin were then relaxed in PBE0-D3(BJ), which also gave the harmonic vibrations. That used x2c-TZVPPall on C and H, and the energies' basis on other atoms.", "energies": "Single points on those structures, each with a search for lower electronic states, in x2c-TZVPPall (quadruple zeta from K on) with added diffuse functions, and with no counterpoise correction. Open shells are unrestricted, and so is a singlet where that lowers it. Each species has the spin that is lowest in ωB97M-V, which is the main method. ωB97M(2) is a double hybrid. Its second-order term can fail badly for a partly filled d shell, above all in the first row.", "CCSD(T)": "On restricted Hartree–Fock orbitals, in x2c-TZVPPall, plus MP2's change on going to x2c-QZVPPall with added diffuse functions. Hf to Hg instead have cc-pwCVTZ-PP and cc-pwCVQZ-PP, with core potentials. The valence is correlated, with any shells just under it, and the rest is frozen. It isn't extrapolated to a complete basis.", "thermal_terms": "An ideal gas at 1 bar, of rigid rotors with PBE0-D3(BJ)'s unscaled harmonic vibrations. The entropy of modes under about 100 cm⁻¹ is damped by Grimme's formula. Only one conformer counts, so entropies and free energies of floppy molecules are rough. All the methods share these terms, and the spin–orbit shift.", "charges_and_bond_orders": "Intrinsic charges and spin populations come from the DFT code's own form of intrinsic atomic orbitals, and bond orders are Wiberg–Mayer indices in similar orbitals.", "spin_orbit_coupling": "Its shift is that of self-consistent two-component PBE0, in a triple-zeta basis with spin–orbit core potentials on heavy atoms. A light degenerate radical has its first-order lowering instead, and a free F, Cl or Br atom has its hydride's shift plus that lowering (an atom's from the DFT code's built-in PBE atom)."}, "check_against_measurements": "On 30 measured transition metals' bond enthalpies (nearly all to F, Cl or methyl, and none of them to Zr or Hf), ωB97M-V is off by a mean of 18 kJ/mol (4.8%), and passes the marks that were set beforehand. Its changes between like molecules are 23% off, and 47 of the 49 clear ones have the right sign. The other methods' mean errors are PBE0-D3(BJ) 3.7%, r²SCAN-D4 6.2%, ωB97M(2) 5.3%, CCSD(T) 3.8% on 25. CCSD(T)'s leaves out 1 case with a free Cu atom or opposed spins, withheld by a rule made after this check showed that such values can be far off.", "check_of_the_search": "Of 139 random reactions that were searched again, with 2.5 times the effort and other random starts, 0 of 263 species and 2 of 32 saddles came out over 4 kJ/mol lower. The largest fall in a barrier was 41 kJ/mol (13%). The reaction enthalpies moved by a mean of 0.1 kJ/mol (0.04%). That leaves out 1 whose repeat hadn't ended.", "products_less_reactants": {"enthalpy_at_298_K_kJ_per_mol": {"ωB97M-V": 183.3, "PBE0-D3(BJ)": 184.3, "r²SCAN-D4": 174.9, "ωB97M(2)": 205.1, "CCSD(T)": 197.5}, "agreement": "The 5 values agree on its sign. They span 30 kJ/mol, or 16% of ωB97M-V's.", "its_parts_kJ_per_mol": {"ωB97M-V electronic energy": 196.3, "spin–orbit shift": -2.4, "PBE0-D3(BJ) zero-point energy": -11.5, "heating to 298 K": 0.9}, "PBE0-D3(BJ)_entropy_at_298_K_J_per_mol_K": 198, "ωB97M-V_Gibbs_energy_at_1_bar_kJ_per_mol": {"298 K": 124, "500 K": 83, "700 K": 42}, "D3(BJ)_dispersion's_part_of_PBE0's_value_kJ_per_mol": 30.1}, "the_broken_bond_in_PBE0-D3(BJ)": {"ligand": "CH2Ph", "distances_Å": {"Ta–C": 2.17}, "bond_order": 0.81, "relaxed_force_constant_N_per_m": 175, "ligand's_intrinsic_charge_e": -0.16, "ligand's_Bader_charge_e": -0.28, "electronic_energy_to_part_the_unrelaxed_fragments_kJ_per_mol": 311, "their_relaxation_afterwards_kJ_per_mol": {"the rest": -76, "the ligand": -38}}, "ceilings_on_the_rate": {"method": "A rough ceiling, as no path was searched: the equilibrium constant, times the rate at which the two products would rejoin if every collision of hard spheres 5 Å across did so, and at most kT/h. A barrier to rejoining, a change of spin or the need to line up makes the real rate lower, perhaps by powers of ten. It's the forward rate alone, in the high-pressure limit, so a small molecule at a reactor's pressure can be far slower, and a surface far faster. The rates aren't checked against measurements, and an error of 10 kJ/mol changes one 8-fold at 300 °C. The methods share their entropies, whose error can be tenfold too, and isn't in the spread.", "200 °C": {"log10_of_the_rate_per_s": {"ωB97M-V": -0.1, "PBE0-D3(BJ)": -0.2, "r²SCAN-D4": 0.8, "ωB97M(2)": -2.5, "CCSD(T)": -1.7}, "spread_across_methods_in_powers_of_ten": 3.3, "in_ωB97M-V": {"set_by": "the products' parting", "ΔH_kJ_per_mol": 182, "log10_of_the_prefactor_of_exp(−ΔH/RT)_per_s": 20.0}}, "300 °C": {"log10_of_the_rate_per_s": {"ωB97M-V": 3.4, "PBE0-D3(BJ)": 3.3, "r²SCAN-D4": 4.2, "ωB97M(2)": 1.4, "CCSD(T)": 2.1}, "spread_across_methods_in_powers_of_ten": 2.8, "in_ωB97M-V": {"set_by": "the products' parting", "ΔH_kJ_per_mol": 181, "log10_of_the_prefactor_of_exp(−ΔH/RT)_per_s": 19.9}}, "400 °C": {"log10_of_the_rate_per_s": {"ωB97M-V": 5.9, "PBE0-D3(BJ)": 5.8, "r²SCAN-D4": 6.5, "ωB97M(2)": 4.2, "CCSD(T)": 4.8}, "spread_across_methods_in_powers_of_ten": 2.3, "in_ωB97M-V": {"set_by": "the products' parting", "ΔH_kJ_per_mol": 180, "log10_of_the_prefactor_of_exp(−ΔH/RT)_per_s": 19.8}}}, "species": [{"species": "Ta(CH2Ph)Cl4", "name": "(benzyl)tetrachlorotantalum", "formula": "C7H7Cl4Ta", "spin": "singlet", "starts_relaxed": {"by the learned potential": 32, "by DFT, until clearly higher": 1}, "in_PBE0-D3(BJ)": {"bonds_to_the_centre": [{"ligand": "CH2Ph", "count": 1, "distances_Å": {"Ta–C": 2.17}, "bond_order": 0.81, "relaxed_force_constant_N_per_m": 175, "ligand's_intrinsic_charge_e": -0.16}, {"ligand": "Cl", "count": 2, "distances_Å": {"Ta–Cl": 2.32}, "bond_order": 0.93, "relaxed_force_constant_N_per_m": 210, "ligand's_intrinsic_charge_e": -0.32}, {"ligand": "Cl", "count": 2, "distances_Å": {"Ta–Cl": 2.277}, "bond_order": 1.05, "relaxed_force_constant_N_per_m": 246, "ligand's_intrinsic_charge_e": -0.26}], "angles_degrees": {"C–Ta–Cl": [87, 121, 122], "Cl–Ta–Cl": [89, 94, 95, 116, 171]}, "centre's_charge_e": {"intrinsic": 1.34, "Bader": 2.51}, "dipole_moment_D": 2.98, "highest_filled_level_eV": -7.18, "orbital_gap_eV": 4.03, "zero_point_energy_kJ_per_mol": 326.2, "entropy_at_298_K_J_per_mol_K": 498, "strongest_harmonic_infrared_bands_[cm⁻¹,km/mol]": [[353, 143], [396, 131], [470, 30], [715, 45], [777, 21]], "atoms_Å": "Ta 0.000 0.000 0.000; C -1.256 0.449 -3.052; C -2.022 1.505 -3.507; C -3.260 1.765 -2.938; C -3.745 0.936 -1.936; C -2.982 -0.121 -1.479; C -1.708 -0.376 -2.011; C -0.827 -1.416 -1.422; H -0.287 0.258 -3.494; H -1.649 2.133 -4.307; H -3.853 2.603 -3.284; H -4.721 1.118 -1.504; H -3.361 -0.758 -0.691; H -1.370 -2.225 -0.940; H -0.081 -1.798 -2.113; Cl -1.638 -0.730 1.472; Cl 1.585 -0.623 1.512; Cl 1.683 0.369 -1.554; Cl -0.658 2.185 0.069"}}, {"species": "TaCl4", "name": "tantalum tetrachloride", "formula": "Cl4Ta", "spin": "doublet", "⟨S²⟩_in_ωB97M-V": 0.752, "starts_relaxed": {"by the learned potential": 16, "by DFT, until clearly higher": 5}, "in_PBE0-D3(BJ)": {"bonds_to_the_centre": [{"ligand": "Cl", "count": 4, "distances_Å": {"Ta–Cl": 2.266}, "bond_order": 1.06, "relaxed_force_constant_N_per_m": 278, "ligand's_intrinsic_charge_e": -0.29}], "angles_degrees": {"Cl–Ta–Cl": [103, 124]}, "centre's_charge_e": {"intrinsic": 1.15, "Bader": 2.23}, "centre's_intrinsic_spin_population": 0.91, "dipole_moment_D": 0.0, "highest_filled_level_eV": -5.84, "orbital_gap_eV": 2.72, "zero_point_energy_kJ_per_mol": 12.6, "entropy_at_298_K_J_per_mol_K": 382, "strongest_harmonic_infrared_bands_[cm⁻¹,km/mol]": [[107, 7], [392, 58], [406, 204]], "atoms_Å": "Ta 0.000 0.000 0.000; Cl 0.661 -1.938 -0.971; Cl 1.082 1.975 -0.246; Cl 0.254 -0.437 2.209; Cl -1.998 0.399 -0.992"}}, {"species": "CH2Ph", "name": "benzyl radical", "formula": "C7H7", "smiles": "[CH2]c1ccccc1", "spin": "doublet", "⟨S²⟩_in_ωB97M-V": 0.791}], "run_times": ["search over shapes, conformers and spins, with the learned potential OrbMol-v2, 3 runs (5 to 19 atoms): 38 to 113 s each on 4 vCPUs (AMD EPYC).", "PBE0-D3(BJ) relaxations and vibrations, in the DFT code (19 atoms): 421 s on 16 vCPUs (AMD EPYC).", "single points in four functionals, with PBE0's charges and bond orders, in the DFT code (19 atoms): 196 s on 16 vCPUs (AMD EPYC).", "PBE0-D3(BJ) relaxations and vibrations, in the DFT code, 2 runs (5 to 14 atoms): 91 to 1,761 s each on 4 vCPUs (AMD EPYC).", "single points in four functionals, with PBE0's charges and bond orders, in the DFT code, 2 runs (5 to 14 atoms): 86 to 140 s each on 4 vCPUs (AMD EPYC).", "PBE0 single points without and with spin–orbit coupling, in the DFT code (19 atoms): 62 s on 8 vCPUs (AMD EPYC).", "CCSD(T) in a triple-zeta basis, and MP2 in a quadruple-zeta one, in the DFT code (19 atoms): 43 s on one H200.", "PBE0 single points without and with spin–orbit coupling, in the DFT code, 2 runs (5 to 14 atoms): 39 to 47 s each on 4 vCPUs (AMD EPYC).", "CCSD(T) in a triple-zeta basis, and MP2 in a quadruple-zeta one, in the DFT code, 2 runs (5 to 14 atoms): 214 to 287 s each on 16 vCPUs (AMD EPYC).", "PBE0-D3(BJ) single points of the two unrelaxed fragments, in the DFT code (5 atoms): 16 s on 8 vCPUs (AMD EPYC)."]}